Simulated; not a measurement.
{"formula": "La5S8", "space_group": "I-4", "property": "magnetic ground state among collinear orders", "method": {"name": "r²SCAN+rVV10", "program": "dft", "known_error": "On metals with no moment on V to Ni or in an f shell in our tests, it told rightly whether a magnet has a net moment or is an antiferromagnet in 4 of 7, gave moments to 7 of 18 that have no magnetic order, and made weak magnets' moments several times too large. Its competing phases and elements may have used any of our builds. Put on one zero, their energies agreed within 0.13 meV per atom in nine of ten, but about one magnetic run in fifty ended in another state."}, "notes": ["The moments are spins alone, and a site's is that within a sphere whose radius is about 0.4 of its atom's shortest bond.", "A label such as S1 counts that element's sites, in the structure's order."], "caution": "Some of these results are doubtful; see the notes after them.", "values": {"magnetic_order": "ferromagnetic", "kind_of_order_is_decided_in_this_method": false, "net_moment_μB_per_formula_unit": 1.0, "magnetisation_T": 0.035, "site_moments_μB": {"S1": 0.18}, "spin_polarisation_at_fermi_level_percent": -100, "whole_band_gap_of_the_insulating_spin_eV": 2.27, "list_of_orders": [{"order": "parallel spins", "energy_meV_per_magnetic_atom": 0}, {"order": "spins opposed in all of the S1–S1 pairs at 4.12 Å and none at 4.37 Å", "energy_meV_per_magnetic_atom": 2.0}, {"order": "spins opposed in none of the S1–S1 pairs at 4.12 Å and half at 4.37 Å", "energy_meV_per_magnetic_atom": 5.0}, {"order": "spins opposed in none of the S1–S1 pairs at 4.12 Å and all at 4.37 Å", "energy_meV_per_magnetic_atom": 7.0}]}, "structure": {"cell": {"a": 8.729, "c": 8.704}, "sites": [["La", "2a", 0, 0, 0], ["La", "8g", 0.132, 0.2535, 0.3843], ["S", "8g", 0.0699, 0.1599, 0.7017], ["S", "8g", 0.0811, 0.3183, 0.0635]], "relaxed_in": "r²SCAN+rVV10", "starting_structure": "a calculated one from the Materials Project"}, "ground_state": {"method": "r²SCAN+rVV10", "program": "dft", "energy_above_hull_meV_per_atom": 117}, "notes_on_the_results": {"notes": ["By their coarse meshes of k-points, the list's energies can be several meV off.", "The polarisation is averaged over about 0.1 eV, and is negative since it favours the minority spin.", "Learned potentials relaxed some other structures of this formula and put them higher, and DFT didn't calculate them, so one may still be lower.", "The magnetic order is undecided, since the lowest states are too close to rank with confidence. One of them has opposed spins and no net moment, and the values are for another. DFT often gives a metal weak moments that the real one lacks, so this one's may not be real.", "This is the lowest state found from 11 collinear starts. The list's distances and energies, per magnetic atom, are from rougher runs with fewer k-points, on the structure relaxed from parallel spins. With the full k-points, and relaxed only where that promised a gain, the best other state lies 2.0 meV per magnetic atom higher. The list leaves out further states, from +8.1 up. The atoms that count as magnetic here are half of the S.", "It is a half-metal, with its gap in the majority spin."]}}